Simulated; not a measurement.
{"property": "capture of carriers at a defect's level", "host": "wurtzite GaN", "formula": "GaN", "space_group": "P6_3mc", "defect": "Ca on a site of Ga next to P on a site of N", "symbol": "Ca_Ga–P_N", "level": "(+2/+1)", "method": "Every value is calculated by DFT, and not measured, in our plane-wave PAW DFT code. Each is under its method's name: the screened hybrid HSE06; DD-r²SCAN, which is r²SCAN with a share of 1/ε∞ = 0.184 of unscreened exact exchange; the middle-range hybrid HISS; or plain r²SCAN, whose gap is too narrow. The cell has 156 sites, on r²SCAN's lattice, with one mean-value k-point and smooth cutoffs centred on 480 eV (HSE06 and HISS) and 510 eV (DD-r²SCAN and r²SCAN). Each charge's start came from a search of many sites, shapes and spins in r²SCAN and HSE06, on an earlier build. HSE06 relaxed those starts. To find two states that a downhill path joins, one charge's structure is then given the other charge and relaxed. Each method relaxed both states at those spins, and followed each along the line through the minima, with closed shells kept unpolarised. Lower electronic states were searched for at both minima's structures, and not at the other points. The points take a looser SCF tolerance than the default, which moved a test's energy by under 0.2 meV. Where the carrier leaves its orbital on the defect, the difference of the two curves is extended as a straight line. Levels have Kumagai and Oba's correction (Phys. Rev. B 89, 195205), and count from that method's own band edges. The ions beyond the cell are added, as a second vibration that a point charge displaces, to the relaxation energies, Huang–Rhys factors, light, barriers and cross-sections. Cross-sections follow Alkauskas, Yan and Van de Walle (Phys. Rev. B 90, 075202), on each method's anharmonic curves. All take HSE06's electron–phonon coupling with the bands within 26 meV of the edge, uncorrected for the cell's charge, and a point charge's Sommerfeld factor at HSE06's harmonic mean mass. That analysis is by our own code. There is no spin–orbit coupling, dispersion term, vibrational entropy or narrowing of the gap by vibrations.", "lab_check": {"result": "This kind missed most of the marks that were set before it was compared with measurements. Only its levels passed. The figures are HSE06's, mostly for Si, Ge and GaN, and no gate oxide or silicon nitride was checked.", "levels": "Passed in HSE06 and DD-r²SCAN, and missed in the other two. 55 of 57 were found, and missed by 0.13 eV on average (10% of the gap), and by up to 0.67. DD-r²SCAN's missed by 0.13, HISS's by 0.18 and r²SCAN's by 0.28. Differences within a host missed by 0.14 eV, which is 90% of their mean size, though those over 0.2 eV had the right sign in 93% of pairs. The only three in oxides (Ga₂O₃ and ZnO) were all about 0.4 eV too shallow (34 to 71% of their depth). HSE06's gaps of GaN and AlN are 8% too narrow, and the other hybrids' 5 to 16% too wide. Oxides' gaps may be further off.", "relaxation_energies": "Missed. 20 were too large by 0.17 eV on average (53% of the measured mean), as an offset and not a factor, and the other hybrids' were larger still. In GaN about 0.07 eV of that comes from how the measured ones are defined. Changes within a host were good to 28%, and those over 0.1 eV had the right sign in 96% of pairs. Ten phonon energies were 37% too low, largely as they leave out the ions beyond the cell.", "light": "Missed. All 16 energies were too low, by 0.45 eV on average (17%; DD-r²SCAN's missed by 12% and HISS's by 11%) and by up to 1.3 in ZnO, though changes over 0.2 eV within a host all had the right sign. Ten widths in GaN were within 11% on average, but their order was unreliable.", "cross_sections": "Missed badly. 30 of 44 got a value. The 16 that release under three times their relaxation energy were off by a median factor of 10, and by up to 10⁵. The other 14 were off by a median factor of about 6,000, and by up to 10¹⁰ or more, nearly all too low, as were all 7 at attractive centres.", "barriers": "Missed. The cross-sections' own had a value for only 11, which missed by 0.02 eV on average, or as much as their size. Of the 16 classical barriers on the curves, 8 were under 0.1 eV, and the rest were 0.12 to 2.3 eV. So a high barrier or a small cross-section here doesn't show that the real capture is slow."}, "known_error": "A random sample, of 69 levels of 25 defects, was repeated in HSE06 in a cell about twice as large, at one k-point. In gaps over 2 eV the levels moved by 0.3% of the gap on average, the relaxation energies by 1.5% of their mean and the barriers by 5% of theirs. In narrower gaps those were 1.3%, 7% and 27%, the last mostly in a few cases. Cross-sections typically moved under twofold, but at worst by over 10⁵ (in Ge). By the later, fuller set of those repeats, about one in nine distances between the minima, and one in seven Huang–Rhys factors, moved by 10% or more. Searching 26 crossings in all coordinates changed their barriers by about 20% of their mean, and lowered 5 by over 0.1 eV. In a small cell, VASP's HSE06 repeated 172 sums of the two relaxation energies to 0.3% of their mean in the wider gaps, and to 0.5% in the narrower. In one more it ended in another electronic state, and was 55% higher. A barrier that rests on an extended curve is rough. Searching 61 defects again, with three times the random moves, found a lower state at 7 of their 183 stable charges (4%).", "definitions": "Q is the mass-weighted distance along the straight line from the higher charge's minimum (x = 0) to the lower's (x = 1). A charge's relaxation energy is its energy at the other's structure above its own minimum. Its phonon energy is from the cell's curvature along Q about that minimum, and its Huang–Rhys factor counts the phonons in its relaxation. A barrier on the curves is the least classical energy at which the two states meet, with the carrier at its band's edge. Tunnelling or a crossing off the line can make a real activation energy far lower, and a repulsive centre's field adds to it. Marcus's is (released − λ)²/4λ, for the mean relaxation energy λ, where the two are within twofold. A capture is inverted if it releases more than the final charge's relaxation energy. Light's energies are vertical ones, between the level and that band's edge. They're given where they lie in the gap and both charges keep the carrier on the defect, and don't show that it glows. A width is at half height, for a Gaussian. It takes one vibration along the line for all those in the cell, and so is narrower than they would give wherever soft and stiff ones both take part. A cross-section is for direct capture by many phonons alone, into one final structure, and is the coefficient over √(3kT/m), with the density-of-states mass. It leaves out capture through excited or hydrogen-like states, other vibrations, Auger capture and light, so a real one can be far larger. The carrier is taken to be in its band, though many oxides trap holes by themselves. A host's atom between the sites, with an empty site beside it, has sometimes just swung aside by about 1 Å, with its bonds whole. A small v is a vacancy.", "notes_with_values_in_HSE06_unless_they_name_another_method": ["Some of these results are doubtful; see the notes after them."], "band_gap_eV": {"HSE06": 3.21, "DD-r²SCAN": 3.69, "HISS": 4.06, "r²SCAN": 2.36}, "level_above_valence_band_eV": {"HSE06": 0.75, "DD-r²SCAN": 0.99, "HISS": 1.12, "r²SCAN": 0.3}, "distance_between_the_minima_u½Å": {"HSE06": 2.77, "DD-r²SCAN": 2.79, "HISS": 2.93, "r²SCAN": 2.54}, "longest_move_of_an_atom_Å": {"HSE06": 0.2, "DD-r²SCAN": 0.21, "HISS": 0.23, "r²SCAN": 0.17}, "part_of_each_relaxation_energy_from_ions_beyond_the_cell_eV": 0.14, "states": [{"charge": 2, "net_spin_μB": 1, "structure_in_HSE06": "One Ca lies between the sites, with 6 N at 2.16 to 2.69 Å, 3 Ga at 2.56 to 2.80 Å and 1 P at 2.73 Å. One P lies 0.76 Å from a 4-fold site of N, with 1 N at 1.70 Å, 2 Ga at 2.28 to 2.30 Å and 1 Ca at 2.73 Å. A 4-fold site of Ga is empty, 1.29 Å from the Ca and 1.49 Å from the P. Those two atoms are 2.73 Å apart. Of the host's other atoms, these have drawn apart: N–Ga from 1.95 to 3.39 Å.", "relaxation_energy_eV": {"HSE06": 0.69, "DD-r²SCAN": 0.72, "HISS": 0.83, "r²SCAN": 0.54}, "phonon_energy_meV": {"HSE06": 26, "DD-r²SCAN": 26, "HISS": 27, "r²SCAN": 25}, "Huang_Rhys_factor": {"HSE06": 23.0, "DD-r²SCAN": 24.0, "HISS": 27.0, "r²SCAN": 18.0}}, {"charge": 1, "net_spin_μB": 0, "structure_in_HSE06": "One Ca lies between the sites, with 6 N at 2.16 to 2.80 Å, 3 Ga at 2.58 to 2.79 Å and 1 P at 2.69 Å. One P lies 0.65 Å from a 4-fold site of N, with 1 N at 1.82 Å, 3 Ga at 2.25 to 2.57 Å and 1 Ca at 2.69 Å. Those two atoms are 2.69 Å apart. Of the host's other atoms, these have drawn apart: N–Ga from 1.95 to 3.21 Å.", "relaxation_energy_eV": {"HSE06": 0.76, "DD-r²SCAN": 0.79, "HISS": 0.87, "r²SCAN": 0.65}, "phonon_energy_meV": {"HSE06": 26, "DD-r²SCAN": 27, "HISS": 27, "r²SCAN": 26}, "Huang_Rhys_factor": {"HSE06": 25.0, "DD-r²SCAN": 26.0, "HISS": 28.0, "r²SCAN": 21.0}}], "electron_capture": {"reaction": "Ca_Ga–P_N(+2) + e⁻ → Ca_Ga–P_N(+1)", "centre": "attractive", "energy_released_eV": {"HSE06": 2.46, "DD-r²SCAN": 2.7, "HISS": 2.94, "r²SCAN": 2.07}, "Marcus's_barrier_eV": {"HSE06": 1.04, "DD-r²SCAN": 1.26, "HISS": 1.28, "r²SCAN": 0.91}, "emitted_light_eV": {"HSE06": 1.71, "DD-r²SCAN": 1.91, "HISS": 2.07, "r²SCAN": 1.42}, "its_width_at_0_K_eV": {"HSE06": 0.4, "DD-r²SCAN": 0.41, "HISS": 0.42, "r²SCAN": 0.38}, "absorbed_light_that_frees_the_carrier_eV": {"HSE06": 3.16, "DD-r²SCAN": 3.42, "HISS": 3.77}, "doubts_on_the_cross_section": "In HSE06 the capture releases over three times its relaxation energy, where one vibration gives far too little, and other routes usually take over. The coupling along the line is very weak, as it is where symmetry forbids it, so other vibrations, or a band just past the edge, may carry the capture. An attractive centre often captures much faster through its hydrogen-like states.", "direct_multiphonon_cross_section_at_300_K_cm²": {"HSE06": "under 1e-24", "DD-r²SCAN": "under 1e-24", "HISS": "under 1e-24", "r²SCAN": 1.2e-22}, "in_HSE06": {"coupling_eV_per_u½Å": 0.0027, "coupling_taken_at": "Ca_Ga–P_N(+1)", "Sommerfeld_factor_at_300_K": 15.0}}, "hole_capture": {"reaction": "Ca_Ga–P_N(+1) + h⁺ → Ca_Ga–P_N(+2)", "centre": "repulsive", "energy_released_eV": {"HSE06": 0.75, "DD-r²SCAN": 0.99, "HISS": 1.12, "r²SCAN": 0.3}, "barrier_rests_on_an_extended_curve_in": "HSE06, DD-r²SCAN and HISS", "barrier_on_the_curves_eV": {"HSE06": 0.0, "DD-r²SCAN": 0.03, "HISS": 0.03, "r²SCAN": 0.03}, "Marcus's_barrier_eV": {"HSE06": 0.0, "DD-r²SCAN": 0.02, "HISS": 0.02, "r²SCAN": 0.04}, "emitted_light_eV": {"HSE06": 0.06, "DD-r²SCAN": 0.27, "HISS": 0.29}, "absorbed_light_that_frees_the_carrier_eV": {"HSE06": 1.51, "DD-r²SCAN": 1.78, "HISS": 1.99, "r²SCAN": 0.95}, "direct_multiphonon_cross_section_at_300_K_cm²": {"HSE06": 1.2e-16, "DD-r²SCAN": 6.1e-17, "HISS": 6.3e-17, "r²SCAN": 2.9e-17}, "its_range_among_the_hybrids_in_decades": 0.3, "in_HSE06": {"coupling_eV_per_u½Å": 0.029, "coupling_taken_at": "Ca_Ga–P_N(+2)", "Sommerfeld_factor_at_300_K": 0.0056, "coefficient_at_300_K_cm³_per_s": 1.2e-09, "cross_section_cm²": {"150 K": 3e-17, "450 K": 2.2e-16}, "its_activation_energy_near_300_K_eV": 0.04}}, "agreement_between_methods": {"the_level_lies": {"in the gap's lower half": "HSE06, DD-r²SCAN, HISS and r²SCAN"}, "the_lower_barrier_on_the_curves_is": {"the hole's": "HSE06, DD-r²SCAN, HISS and r²SCAN"}, "the_electron's_capture_is": {"inverted": "HSE06, DD-r²SCAN, HISS and r²SCAN"}, "the_hole's_capture_is": {"inverted": "HSE06, DD-r²SCAN and HISS", "not inverted": "r²SCAN"}, "range_of_λ_among_the_hybrids_as_percent_of_its_mean": 16}, "atoms_in_HSE06": {"orbital_that_takes_the_carrier": "By Löwdin's projections at x = 0.5 and one k-point, which can make like atoms differ, it has 40% on P1 (mostly p), 15% on N1 (mostly p) and 5% on Ga4 (mostly p), and 4% on the half of the atoms that is furthest from the defect.", "bonds_and_near_distances_that_change_most_Å_from_+2_to_+1": ["Ga4–P1 2.868 → 2.565", "N1–P1 1.697 → 1.822", "N5–Ca1 2.690 → 2.801", "N4–Ca1 2.605 → 2.711", "Ga4–N7 1.895 → 1.956", "Ga3–Ca1 2.697 → 2.758"], "columns": "atom | place at x = 0, in Å from the defect's middle | move to x = 1, in Å | moments at x = 0 and 1, in μB | Bader charges likewise", "nearest_atoms": ["Ca1 | -1.00 0.70 0.54 | 0.15 0.03 0.02 | 0.04 0.00 | 1.41 1.40", "P1 | 0.92 -0.85 -0.62 | 0.10 0.04 0.03 | 0.40 0.00 | 0.20 -0.25", "N2 | 0.08 0.14 2.33 | 0.00 0.02 0.10 | 0.04 0.00 | -1.70 -1.73", "N3 | 0.03 2.25 -0.65 | 0.00 0.07 -0.03 | 0.03 0.00 | -1.70 -1.71", "Ga1 | 1.64 -2.85 0.21 | -0.01 0.02 -0.05 | 0.04 0.00 | 1.52 1.50", "N4 | -3.08 0.14 2.01 | 0.01 0.00 0.00 | 0.00 0.00 | -1.69 -1.69", "N5 | -3.09 2.01 -0.54 | 0.01 0.00 -0.01 | 0.00 0.00 | -1.68 -1.68", "Ga3 | -3.65 0.37 0.21 | 0.11 -0.04 -0.03 | 0.00 0.00 | 1.56 1.56", "Ga4 | 3.42 0.30 0.19 | -0.20 -0.03 -0.02 | 0.03 0.00 | 1.60 1.57", "N6 | 1.66 -2.61 -3.19 | 0.01 -0.04 -0.04 | 0.05 0.00 | -1.66 -1.68", "N7 | 4.80 -0.76 -0.55 | -0.07 0.02 0.02 | 0.00 0.00 | -1.66 -1.66"]}, "curves_in_HSE06": {"columns": "x | Q in u½Å | the cell's energy in eV above its own minimum, of Ca_Ga–P_N(+2) | of Ca_Ga–P_N(+1). Brackets mark a point that the curve leaves out, as one charge's electrons are changing their state there or before it, and a dash one that wasn't obtained.", "points": ["-1.90 | -5.26 | 2.623 | (5.306)", "-1.43 | -3.97 | 1.420 | 3.725", "-0.97 | -2.68 | 0.618 | 2.406", "-0.49 | -1.36 | 0.152 | 1.367", "0.00 | 0.00 | 0.000 | 0.613", "0.25 | 0.69 | 0.037 | 0.345", "0.50 | 1.39 | 0.144 | 0.154", "0.75 | 2.08 | 0.317 | 0.039", "1.00 | 2.77 | 0.549 | 0.000", "1.48 | 4.09 | (1.095) | 0.147", "1.96 | 5.42 | – | 0.620", "2.41 | 6.68 | – | 1.433", "2.84 | 7.88 | – | 2.649"]}, "host_crystal": {"primitive_cell_Å": ["3.1839 0.0000 0.0000", "-1.5920 2.7574 0.0000", "0.0000 0.0000 5.1846"], "supercell_matrix": [[3, -1, 1], [-2, -3, 2], [1, -2, -2]], "nearest_image_Å": 12.6, "means_over_directions_in_r²SCAN": {"optical_permittivity": 5.43, "static_permittivity": 9.95, "mean_longitudinal_optical_phonon_meV": 91}, "masses_of_one_band_and_valley_in_HSE06": {"electron": {"density_of_states": 0.2, "harmonic_mean": 0.2}, "hole": {"density_of_states": 1.4, "harmonic_mean": 0.51}}}, "notes_on_the_results": {"notes_with_values_in_HSE06_unless_they_name_another_method": ["In Ca_Ga–P_N(+2), Ca has left its site.", "Ca_Ga–P_N(+2) is never the lowest charge (a negative U), by at least 0.31 eV: +5 and +1 are equal at 0.49 eV from the valence band's edge.", "This Ca_Ga–P_N(+1) lies 0.57 eV above the lowest that was found at that charge, and so is metastable. The level between the two charges' lowest states is at 0.18 eV from the valence band's edge.", "In Ca_Ga–P_N(+1), Ca has left its site."]}, "run_times": ["HSE06 relaxation and search for lower electronic states in our DFT code, 4 runs (156 atoms): 23 to 31 s each on one H100.", "HSE06 in our DFT code: both charges' relaxations, the points of both curves, and the searches for lower electronic states (156 atoms): 153 s on one H100.", "HSE06 relaxation of the perfect supercell, and band edges in the primitive cell, in our DFT code (156 atoms): 19 s on one H200.", "HSE06 electron–phonon couplings with the band edges in our DFT code (156 atoms): 129 s on one H100.", "DD-r²SCAN in our DFT code: both charges' relaxations, the points of both curves, and the searches for lower electronic states (156 atoms): 288 s on one H100.", "DD-r²SCAN relaxation of the perfect supercell, and band edges in the primitive cell, in our DFT code (156 atoms): 17 s on one H200.", "HISS in our DFT code: both charges' relaxations, the points of both curves, and the searches for lower electronic states (156 atoms): 243 s on one H100.", "HISS relaxation of the perfect supercell, and band edges in the primitive cell, in our DFT code (156 atoms): 28 s on one H200.", "r²SCAN in our DFT code: both charges' relaxations, the points of both curves, and the searches for lower electronic states (156 atoms): 892 s on 32 vCPUs (AMD EPYC 9755).", "r²SCAN relaxation of the perfect supercell, and band edges in the primitive cell, in our DFT code (156 atoms): 12 s on one H200."]}